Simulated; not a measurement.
{"formula": "Y3Ag3TeS8", "space_group": "R-3m", "property": "refractive index and optical absorption", "method": {"name": "r²SCAN by independent particles, moved to HSE06's gap, without excitons, local fields, phonons or spin–orbit coupling", "program": "dft", "known_error": "In our tests on 54 crystals with direct gaps over 1.2 eV, it missed the refractive index measured below the gap by 3% on average, while Abbe numbers were about a quarter too high, and absorption near the edge was often only half the measured."}, "notes": ["If p, d or f levels of Te form a band edge, spin–orbit coupling mixes them, which can brighten a weak or forbidden transition, though not one that parity forbids, and can shrink the spread between polarisations.", "The onsets share the error of HSE06's gap. In our tests on 80 compounds of Cu or Ag, HSE06 missed the measured gap by 0.35 eV on average, and was usually too narrow.", "Coordinates of k are in the reciprocal axes of the conventional cell.", "The remaining notes are on the crystal's structure and ground state.", "r²SCAN puts Cu's and Ag's filled d levels too high, so such a compound's gap is typically 0.6 to 1.1 eV too narrow, and can close."], "caution": "Some of these results are doubtful; see the notes after them.", "values": {"refractive_index_at_long_wavelengths": 2.76, "electronic_permittivity": 7.59, "refractive_index_at_589_nm": 3.09, "refractive_index_at_589_nm_by_polarisation": {"across c": 3.2, "along c": 2.84}, "birefringence_at_long_wavelengths": 0.21, "birefringence_at_589_nm": 0.364, "abbe_number": null, "onset_of_direct_absorption_at_1_per_μm_eV": 2.29, "onset_above_band_gap_eV": 0.07, "onset_of_direct_absorption_at_10_per_μm_eV": 2.74, "direct_absorption_at_589_nm_per_μm": 0, "efficiency_of_an_ideal_solar_cell_0.5_μm_thick_by_direct_absorption_percent": 15.8}, "structure": {"cell": {"a": 7.95, "c": 18.737}, "sites": [["Ag", "9d", 0.5, 0, 0.5], ["Y", "9e", 0.5, 0, 0], ["Te", "3a", 0, 0, 0], ["S", "6c", 0, 0, 0.2542], ["S", "18h", 0.1614, 0.8386, 0.0786]], "relaxed_in": "r²SCAN", "starting_structure": "a calculated one from the Alexandria database"}, "ground_state": {"method": "r²SCAN", "program": "dft", "energy_above_hull_meV_per_atom": 51, "magnetic_order": "none"}, "notes_on_the_results": {"notes": ["Every transition is moved up by 0.57 eV, which makes the least direct gap 2.23 eV, as in HSE06. That is also its band gap, to within 0.02 eV.", "The transition across r²SCAN's least direct gap, at the zone-boundary point k = (0.5, 0, 0.5), is weak: its Kane energy 2|p|²/m is 0.66 eV, as a mean over polarisations (0.86 across c and 0.28 along c). The first transition at that point whose mean Kane energy is 1 eV or more lies 0.36 eV higher.", "Some polarisation reaches 1 per μm at 2.27 eV, and at 2.57 eV all of them do, a spread of 0.30 eV. By axis, it is first reached at 2.27 eV across c and 2.57 eV along c.", "Up to 9 eV, the mean ε₂, smoothed, has peaks of 7.9 at 3.6 eV, 10 at 4.7 eV and 10 at 6.3 eV.", "The mean index rises by 0.4266 from 656 to 486 nm, for an Abbe number of 4.9, which doesn't count, since the crystal absorbs at or near those wavelengths.", "Sunlight (AM1.5G) offers 10.3 mA/cm² above the band gap of 2.22 eV, of which a film 500 nm thick on a mirror, with no reflection at its front, absorbs 8.9. With only the radiative loss of a perfect absorber with that gap, a film's efficiency would be 15.8%.", "Spin–orbit coupling, which is left out, narrows the least direct gap by 0.07 eV, and may move the onsets by as much."]}, "run_times": {"this_property": ["HSE06 single point with band energies (15 atoms, 3×3×3 k-mesh, bands at 3 k-points): 37 s on 16 vCPUs (AMD EPYC).", "r²SCAN single point with independent-particle optics, 2 runs (15 atoms, 4×4×4 k-mesh): 19 s (1 k-point for the optics, 41 empty bands) and 6.8 min (79 empty bands) on 4 vCPUs (AMD EPYC).", "Together these used 38 vCPU-minutes."]}}